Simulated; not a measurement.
{"formula": "Cs3CoCl7", "space_group": "P2_1/c", "property": "effective masses", "method": {"name": "r²SCAN+U+rVV10 without spin–orbit coupling or phonons, as the bare bands' conductivity masses, averaged over each edge's carriers at 300 K", "program": "The DFT code and BoltzTraP2 26.3.1"}, "notes": ["A carrier's mass is the harmonic mean over directions.", "The distance to the next band is the least at one k-point, among the states within 0.1 eV of the edge.", "A density-of-states mass is that of one band with both spins which would hold as many carriers.", "The moments are held in their order, which a real crystal may have lost at 300 K. Another order, even of nearly the same energy, can halve or double a heavy mass.", "Values are capped at 50 mₑ. A heavier mass is only rough, and the interpolation's noise can make it far too light.", "These masses can depend strongly on the U, and with the same U two codes differed by a quarter in one of our tests. Real carriers in such a crystal may hop as small polarons, which are left out.", "Coordinates of k are in the reciprocal axes of the conventional cell.", "The remaining notes are on the crystal's structure and ground state.", "In our tests on five chlorides and bromides, the gap in r²SCAN with a U was up to 1.5 eV too narrow.", "r²SCAN+U+rVV10 can choose the wrong magnetic order, or give one to a crystal that really has none.", "With a U, an order of the d orbitals can distort a crystal far more than it really does."], "caution": "Some of these results are doubtful; see the notes after them.", "values": {"electron_mass_mₑ": 3.6, "electron_masses_by_direction_mₑ": {"at 24° from a": 2.3, "at 14° from [101]": 2.5, "along b": "over 50"}, "electron_density_of_states_mass_mₑ": 3.7, "effective_density_of_conduction_states_at_300_K_per_cm3": 1.8e+20, "conduction_bottom_at": "zone-boundary point k = (0.5, 0.5, −0.5)", "distance_to_the_next_conduction_band_of_its_spin_eV": 0.0, "distance_to_the_conduction_bottom_of_the_other_spin_eV": 1.12, "hole_mass_mₑ": 5.6, "hole_masses_by_direction_mₑ": {"at 8° from a": 4.8, "at 8° from the normal to the ab plane": 5.7, "along b": 6.6}, "hole_density_of_states_mass_mₑ": 2.9, "effective_density_of_valence_states_at_300_K_per_cm3": 1.2e+20, "valence_top_at": "Γ", "distance_to_the_next_valence_band_of_its_spin_eV": 0.0, "distance_to_the_valence_top_of_the_other_spin_eV": 0.11}, "structure": {"cell": {"a": 7.095, "b": 10.357, "c": 9.008, "beta": 90.13}, "sites": [["Cs", "2a", 0, 0, 0], ["Cs", "4e", 0.4984, 0.1866, 0.6699], ["Co", "2c", 0, 0, 0.5], ["Cl", "2b", 0.5, 0, 0], ["Cl", "4e", 0.0017, 0.6753, 0.8511], ["Cl", "4e", 0.225, 0.0906, 0.3556], ["Cl", "4e", 0.2247, 0.5921, 0.1436]], "relaxed_in": "r²SCAN+U+rVV10 (U = 2.3 eV on Co)", "starting_structure": "a calculated one from the Alexandria database"}, "ground_state": {"method": "r²SCAN+U+rVV10", "program": "dft", "energy_above_hull_meV_per_atom": 85, "magnetic_order": "ferromagnetic"}, "notes_on_the_results": {"notes": ["Electrons, whose edge lies at the zone-boundary point k = (0.5, 0.5, −0.5): 2.32 mₑ at 24° from a, 2.51 at 14° from [101] and 240 along b, with a harmonic mean of 3.59. Their density-of-states mass, that of one band with both spins which would hold as many carriers as all their valleys do, is 3.70 mₑ. Two bands of one spin meet at the edge, to within 5 meV. The other spin's edge lies about 1.12 eV higher.", "The gap of these bands, 0.46 eV, is well under HSE06's, 1.21, but HSE06 can overstate the gaps of such compounds, so either may be the nearer.", "The real crystal may be a metal, without these band edges.", "The remaining notes are on the crystal's structure and ground state.", "The crystal's structure is within 0.1 Å of space group Pbam.", "The crystal's relaxation began in space group P4/mbm with 22 atoms in the primitive cell, and didn't keep that symmetry."], "on_the_method": {"known_error": "We have no test on magnets or on bands as narrow as its electrons' and holes', whose masses depend strongly on the functional and the U, and whose real carriers often hop as small polarons."}}, "run_times": {"this_property": ["r²SCAN+U+rVV10 single point with band energies, 5 runs (22 atoms, 64 k-points, spin-polarised): from 44 s (bands at 30 k-points) to 4.0 min (bands at 320 k-points) on 16 vCPUs (Intel Xeon), summing to 12 min.", "BoltzTraP2, band interpolation and Boltzmann transport (22 atoms, 20 bands, 388 irreducible k-points): 5 s on 4 vCPUs (Intel Xeon).", "Together these used 3.2 vCPU-hours."]}}